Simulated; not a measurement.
{"formula": "PuO2(SeO3)", "space_group": "P2_1/m", "property": "lattice thermal conductivity", "of": {"temperature_K": 300}, "method": {"name": "harmonic phonons by finite displacements in r²SCAN+rVV10", "program": "Our DFT code for the forces and phonopy 4.13 for the interpolation, with our own scripts for the force constants and sums", "known_error": "In our tests of r²SCAN, 11 of 136 crystals with a measured structure had an imaginary mode, and in 7 crystals whose lowest mode was at 20i to 73i cm⁻¹, VASP's lay within 9 cm⁻¹ of it."}, "notes": ["Wavevectors q are in the reciprocal axes of the conventional cell.", "The vibrations are calculated without spin–orbit coupling, which can shift them with such heavy atoms.", "We haven't tested the vibrations of any compound of Np, Pu, Am or Cm against measurement.", "The remaining notes are on the crystal's structure and ground state.", "A partly filled 5f shell has several states in r²SCAN, and a calculation can end in one that is up to 0.1 eV per atom above the lowest, with another gap and another ranking of the magnetic orders.", "r²SCAN puts the filled 5f levels of plutonium too high and the empty ones too low, so the real gap may be much wider than r²SCAN's, as it was by 1.5 to 2 eV in our tests of three dioxides.", "r²SCAN+rVV10 can choose the wrong magnetic order, or give one to a crystal that really has none."], "caution": "Some of these results are doubtful; see the notes after them.", "values": {"conductivity_W_per_m_K": null}, "structure": {"cell": {"a": 4.245, "b": 9.157, "c": 5.276, "beta": 88.74}, "sites": [["Pu", "2a", 0, 0, 0], ["Se", "2e", 0.4277, 0.25, 0.6755], ["O", "2e", 1.0427, 0.25, 0.7809], ["O", "4f", -0.0193, 0.0943, 0.2862], ["O", "4f", 0.517, 0.1028, 0.8597]], "relaxed_in": "r²SCAN+rVV10", "starting_structure": "a guess, made by putting other elements into another crystal's structure, and relaxing or resizing it with learned potentials"}, "ground_state": {"method": "r²SCAN+rVV10", "program": "our DFT code", "energy_above_hull_meV_per_atom": 0, "magnetic_order": "ferromagnetic", "kind_of_order_is_decided_in_this_method": false}, "notes_on_the_results": {"notes": ["No conductivity was calculated, since the Boltzmann equation needs every phonon to be real.", "There are imaginary modes at 2 of the 8 wavevectors that were calculated. The lowest calculated mode is 54i cm⁻¹ at q = (1/2, 0, 0). It has 98% of its kinetic energy on O. O moves furthest. So the crystal would distort at 0 K, unless zero-point motion prevents it. Heat can make such a structure stable, which harmonic phonons can't show.", "The remaining notes are on the crystal's structure and ground state.", "The ground state's moments on plutonium are the spins alone, without the orbital moments that spin–orbit coupling brings. The real moments on plutonium, and their order, may be quite different, or they may vanish.", "The magnetic order is undecided, since the lowest states are too close to rank with confidence.", "The gap depends on the order: in r²SCAN+rVV10 and on the same k-points, another state, with opposed spins and no net moment, has a gap that is 0.09 eV wider."]}, "run_times": {"this_property": ["Our DFT code, r²SCAN+rVV10 single point, 110 runs (spin-polarised): from 4.7 min (14 atoms, 128 k-points) to 45 min (28 atoms, 64 k-points) on 16 vCPUs, summing to 37 h.", "Our DFT code, PBEsol+U single point, 4 runs (14 atoms, spin-polarised): from 24 s (24 k-points, light settings) to 56 s (48 k-points) on 4 vCPUs (Intel Xeon), summing to 2.4 min.", "Our DFT code, PBEsol+U single point (14 atoms, 48 k-points, spin-polarised): 2.5 min on 16 vCPUs (Intel Xeon).", "Our DFT code, PBEsol+U search for the lowest filling of the orbitals, 2 runs (14 atoms, spin-polarised, light settings): 23 s (12 k-points) and 5.7 min (18 k-points) on 4 vCPUs (Intel Xeon).", "Our DFT code, PBEsol+U relaxation, stopped by an error (14 atoms, 48 k-points, spin-polarised, 30 steps): 2.4 min on 16 vCPUs (AMD EPYC).", "Our DFT code, PBEsol+U relaxation, 2 runs (14 atoms, spin-polarised, 2 steps): 36 s (180 k-points) and 45 s (40 k-points) on 16 vCPUs.", "Our DFT code, PBEsol+U single point with band energies, 2 runs (14 atoms, 180 k-points, spin-polarised): 13 s (bands at 20 k-points) and 21 s (bands at 118 k-points) on 16 vCPUs (AMD EPYC).", "Our DFT code, PBEsol+U DFPT permittivity and Born charges with their ground state (14 atoms, 84 k-points, 128-point k-mesh for the field's response in a reduced basis, spin-polarised): 93 s on 16 vCPUs (AMD EPYC).", "phonopy, phonon spectrum and thermal properties from given force constants (14 atoms): 5 s on 4 vCPUs (AMD EPYC).", "phonopy, phonon density of states from given force constants (14 atoms): 3 s on 4 vCPUs (AMD EPYC).", "Together these used 594 vCPU-hours."]}}